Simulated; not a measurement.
{"material": "amorphous SiO₂/largely crystalline HfO₂ with an oxide layer of 75% Tc and 25% Ge", "family": "dipole layers between amorphous silica and largely crystalline hafnia", "design": {"dopant": "Ge", "codopant": "Tc", "share": 75}, "added_cations_1e14_per_cm2": {"Ge": 1.81, "Tc": 5.44}, "method": "Learned potentials made this structure. NEP89 quenched the two films, and PET-MAD relaxed them, and then, with every mass set to 25 u, melted the middle of the stack at 5000 K, held it at 3200 K for 4.5 ps, cooled it to 1400 K in 9 ps and then to 100 K, and relaxed it. r²SCAN at 500 eV (PAW, Γ point, dipole correction) then relaxed it for up to 12 steps, towards 0.12 eV/Å. Atoms tagged 0 stayed where the potentials put them, and those tagged 2 moved as one body. The undoped stacks' and crystalline oxides' values were calculated beforehand in the DFT code, with the same PAW files. A threshold shift is the vacuum step of a blank, which is the same stack with a layer of HfO₂, less this stack's. In trials with Tc alone, no chain of bonds joined the silica to the hafnia in 8 of 11 cells. The shift of such a cell is that of two separate faces with the oxide between them, and not of a bonded gate stack.", "check_against_measurements": "This method missed its check: for six elements, differences between mean shifts were 0.32 V off, where 0.25 was allowed and predicting no change gives 0.44. That supports a large change's direction, and not its size. The other quantities are unchecked. No measured shift was compared for Ge. No measured shift was compared for Tc.", "limits": "There is no silicon channel, gate metal or fixed charge, and the layer was put at the interface by hand. The potentials have no explicit long-range electrostatics. PET-MAD's energies favour large dipoles more than r²SCAN's do, so it probably exaggerates differences between layers. The slab's free faces can set its gap. The melt's height is fixed by an assumed volume for each oxide, which the added thickness mostly repeats.", "note": "This is one small glass. Its step scatters from glass to glass by 0.6 to 1.2 V, depending on the layer, so only the mean of many is a prediction. A state's shares are as the DFT code divides it among the atoms, and another division would give other shares.", "zero_of_the_shifts": "The blank only adds HfO₂ to HfO₂, which should shift nothing, yet its vacuum step lies 0.26 ± 0.05 V from that of the stack with no layer, for an unknown cause. So the zero of these shifts is unsure by about that much, and those from the blank were mostly more negative than the measured ones.", "r2SCAN": {"vacuum_step_hafnia_less_silica_eV": -0.899, "slab_gap_eV": 1.65, "highest_filled_state_shares": {"O": 0.96, "Si": 0.0, "Hf": 0.04, "Tc": 0.0, "Ge": 0.0}, "lowest_empty_state_shares": {"O": 0.49, "Si": 0.0, "Hf": 0.03, "Tc": 0.48, "Ge": 0.0}, "threshold_shift_V": 0.125, "largest_force_left_eV_per_angstrom": 0.087, "dopants": {"Ge": {"effective_coordination_number": 4.16, "oxygen_bond_angstrom": 1.782, "share_of_its_oxygens_on_Si": 0.0, "share_of_its_oxygens_on_Hf": 0.89}, "Tc": {"effective_coordination_number": 3.86, "oxygen_bond_angstrom": 1.711, "share_of_its_oxygens_on_Si": 0.0, "share_of_its_oxygens_on_Hf": 0.42}}, "Si_O_Si_bridges": 48, "oxygens_on_one_Si": 0, "O_O_bonds": 0}, "structure_from_the_learned_potentials": {"cell_angstrom": [10.5, 10.5, 32.0], "elements": "O O O O O O Si O O O O Si O Si O O O O O O Si Si O O O Si O O Si Si O O Si O O O Si Si O O O Si O Si O Si O O O O O Si Si Si O O Si Si O Si O Si O Si O O O Si O O O Si O O O Hf O O O Hf Hf Hf O O O Hf Hf O O O O O O O O O O O Hf O O Hf O Hf O Hf O O Hf Hf O O Hf O O Hf Hf Hf O O O O O Hf Hf Hf O O O O O O Hf O O O Hf Hf O O Hf Hf O O O O O O O Tc O Ge O O O O Tc Tc Tc O Ge O O O O O O O O Tc O O O Tc O O O", "tags": "100011010110110101000100011010111101001101001011100110001101101100100010121122221211212212122221111112212112212121122112222121111212211211122212111111111111111111111111111111111", "positions_angstrom": [[0.1, 5.513, 12.672], [0.661, 9.747, 8.35], [6.392, 0.08, 6.085], [7.056, 6.276, 7.975], [9.277, 1.101, 11.962], [6.581, 4.401, 9.808], [3.548, 4.322, 8.596], [1.249, 0.265, 12.716], [1.014, 5.761, 5.727], [1.841, 9.154, 10.742], [6.109, 8.02, 12.876], [2.032, 4.522, 6.026], [4.086, 6.809, 11.843], [6.567, 9.368, 10.125], [0.21, 8.219, 6.232], [8.627, 2.094, 9.63], [8.786, 9.761, 7.074], [3.636, 5.367, 9.8], [6.623, 9.384, 8.499], [3.448, 2.837, 9.244], [7.683, 5.137, 8.906], [4.673, 8.289, 12.09], [4.848, 4.446, 7.627], [6.923, 8.059, 6.149], [3.56, 4.6, 5.374], [10.33, 6.043, 9.68], [4.996, 4.262, 11.853], [0.083, 6.417, 8.138], [1.568, 10.247, 9.595], [8.781, 2.547, 8.099], [7.446, 8.102, 10.674], [2.506, 4.721, 12.124], [1.891, 9.294, 12.362], [3.46, 9.118, 12.82], [0.452, 0.403, 5.971], [0.678, 2.884, 12.115], [10.4, 6.648, 6.528], [6.131, 1.59, 6.652], [0.668, 4.746, 10.209], [8.851, 7.504, 12.78], [1.228, 3.154, 5.577], [0.964, 4.432, 11.794], [7.602, 1.926, 7.211], [0.953, 1.858, 6.538], [0.088, 7.246, 10.725], [5.069, 4.354, 6.02], [8.765, 5.741, 9.918], [5.071, 9.083, 10.717], [7.285, 2.864, 11.776], [2.431, 1.623, 7.147], [10.278, 2.245, 7.592], [0.386, 1.326, 11.806], [8.023, 1.584, 11.042], [3.51, 1.493, 8.34], [5.62, 2.829, 5.7], [5.017, 1.381, 7.806], [7.386, 7.292, 12.105], [6.552, 4.287, 11.434], [8.871, 6.285, 6.042], [3.82, 5.288, 11.412], [0.81, 1.016, 10.265], [7.275, 6.494, 6.383], [7.136, 5.679, 12.048], [10.366, 7.102, 12.339], [2.263, 4.556, 7.638], [8.531, 4.134, 7.967], [7.063, 0.308, 10.738], [10.399, 9.663, 6.904], [6.222, 5.468, 5.628], [3.064, 0.186, 9.149], [0.963, 8.109, 12.994], [7.186, 9.444, 6.964], [0.513, 3.869, 22.52], [4.045, 10.188, 26.614], [4.884, 1.06, 20.802], [0.012, 0.191, 21.346], [9.282, 2.542, 24.612], [7.542, 7.748, 26.568], [7.547, 10.191, 26.616], [5.793, 3.789, 26.196], [9.136, 2.878, 22.582], [7.544, 1.131, 25.091], [5.576, 0.553, 18.403], [9.346, 1.889, 20.86], [4.043, 2.495, 26.563], [2.324, 2.626, 22.474], [4.048, 6.376, 25.09], [9.295, 0.012, 24.802], [0.743, 9.58, 19.869], [4.042, 4.939, 26.622], [0.481, 1.382, 22.996], [2.288, 2.535, 24.611], [0.548, 4.935, 26.626], [9.29, 7.789, 24.611], [5.797, 0.012, 24.799], [0.743, 9.127, 22.561], [0.542, 0.633, 15.555], [7.908, 1.737, 15.46], [5.151, 2.379, 19.137], [7.915, 6.628, 22.814], [3.237, 2.552, 18.679], [5.797, 9.04, 26.188], [5.79, 2.539, 24.608], [8.511, 3.038, 19.285], [7.543, 4.94, 26.626], [0.586, 5.221, 21.025], [8.901, 4.551, 21.072], [0.538, 2.493, 26.567], [9.292, 3.79, 26.201], [4.02, 5.407, 21.198], [5.796, 5.26, 24.806], [0.227, 3.73, 19.455], [7.544, 6.379, 25.096], [5.996, 8.929, 20.374], [6.006, 5.837, 20.945], [2.298, 9.037, 26.189], [0.548, 6.373, 25.094], [7.128, 0.965, 17.26], [8.974, 8.042, 17.842], [2.304, 7.784, 24.604], [7.537, 2.497, 26.569], [4.052, 7.746, 26.562], [9.296, 5.263, 24.814], [2.292, 7.81, 22.513], [4.044, 1.126, 25.089], [0.161, 8.018, 18.954], [0.6, 6.532, 22.892], [7.57, 1.421, 22.976], [5.879, 7.195, 18.306], [0.553, 7.744, 26.561], [7.17, 9.602, 16.27], [2.296, 5.257, 24.804], [9.295, 9.042, 26.194], [2.354, 4.066, 20.762], [8.899, 9.546, 21.572], [0.546, 10.184, 26.62], [9.49, 7.937, 22.456], [5.82, 2.317, 22.467], [3.956, 1.428, 23.031], [2.293, 0.009, 24.8], [0.544, 1.125, 25.093], [2.294, 3.789, 26.196], [3.637, 9.221, 21.716], [5.797, 7.788, 24.604], [7.945, 4.466, 14.814], [9.981, 7.023, 20.585], [8.579, 1.183, 18.461], [9.578, 8.776, 15.174], [2.739, 6.485, 15.974], [6.053, 5.529, 18.224], [1.172, 6.347, 18.378], [1.678, 2.668, 19.411], [6.612, 2.85, 17.826], [2.276, 6.606, 20.857], [9.206, 3.562, 17.217], [1.738, 1.552, 20.813], [8.843, 3.252, 15.531], [8.341, 8.304, 16.184], [4.584, 9.814, 20.345], [6.674, 2.859, 20.478], [7.404, 5.312, 21.79], [3.856, 6.481, 22.896], [7.606, 6.95, 15.553], [7.67, 5.092, 18.748], [4.301, 3.75, 22.227], [1.746, 4.05, 16.755], [1.084, 9.066, 17.288], [4.709, 4.683, 19.105], [7.256, 3.924, 22.857], [1.434, 5.705, 16.688], [0.027, 5.995, 15.788], [3.625, 9.387, 19.037], [0.951, 1.399, 18.181], [1.441, 0.253, 16.912], [5.834, 5.178, 16.61], [3.058, 0.418, 16.519], [10.272, 3.111, 14.674]]}, "structure_after_r2SCAN": {"cell_angstrom": [10.5, 10.5, 32.0], "elements": "O O O O O O Si O O O O Si O Si O O O O O O Si Si O O O Si O O Si Si O O Si O O O Si Si O O O Si O Si O Si O O O O O Si Si Si O O Si Si O Si O Si O Si O O O Si O O O Si O O O Hf O O O Hf Hf Hf O O O Hf Hf O O O O O O O O O O O Hf O O Hf O Hf O Hf O O Hf Hf O O Hf O O Hf Hf Hf O O O O O Hf Hf Hf O O O O O O Hf O O O Hf Hf O O Hf Hf O O O O O O O Tc O Ge O O O O Tc Tc Tc O Ge O O O O O O O O Tc O O O Tc O O O", "tags": "100011010110110101000100011010111101001101001011100110001101101100100010121122221211212212122221111112212112212121122112222121111212211211122212111111111111111111111111111111111", "positions_angstrom": [[0.106, 5.535, 12.687], [0.661, 9.747, 8.35], [6.392, 0.08, 6.085], [7.056, 6.276, 7.975], [9.27, 1.103, 11.956], [6.574, 4.407, 9.805], [3.548, 4.322, 8.596], [1.239, 0.281, 12.729], [1.014, 5.761, 5.727], [1.818, 9.164, 10.748], [6.093, 8.025, 12.865], [2.032, 4.522, 6.026], [4.066, 6.818, 11.829], [6.566, 9.371, 10.123], [0.21, 8.219, 6.232], [8.628, 2.098, 9.631], [8.786, 9.761, 7.074], [3.629, 5.371, 9.798], [6.623, 9.384, 8.499], [3.448, 2.837, 9.244], [7.683, 5.137, 8.906], [4.659, 8.293, 12.078], [4.848, 4.446, 7.627], [6.923, 8.059, 6.149], [3.56, 4.6, 5.374], [10.323, 6.049, 9.684], [4.991, 4.273, 11.848], [0.083, 6.417, 8.138], [1.564, 10.259, 9.596], [8.781, 2.547, 8.099], [7.449, 8.11, 10.678], [2.5, 4.716, 12.123], [1.878, 9.309, 12.365], [3.449, 9.127, 12.81], [0.452, 0.403, 5.971], [0.646, 2.897, 12.154], [10.4, 6.648, 6.528], [6.131, 1.59, 6.652], [0.654, 4.751, 10.224], [8.836, 7.51, 12.797], [1.228, 3.154, 5.577], [0.95, 4.441, 11.81], [7.602, 1.926, 7.211], [0.953, 1.858, 6.538], [0.07, 7.255, 10.731], [5.069, 4.354, 6.02], [8.759, 5.746, 9.919], [5.068, 9.085, 10.708], [7.276, 2.868, 11.77], [2.431, 1.623, 7.147], [10.278, 2.245, 7.592], [0.379, 1.339, 11.812], [8.018, 1.588, 11.037], [3.51, 1.493, 8.34], [5.62, 2.829, 5.7], [5.017, 1.381, 7.806], [7.377, 7.3, 12.108], [6.547, 4.295, 11.428], [8.871, 6.285, 6.042], [3.81, 5.293, 11.41], [0.818, 1.034, 10.274], [7.275, 6.494, 6.383], [7.132, 5.686, 12.044], [10.352, 7.118, 12.347], [2.263, 4.556, 7.638], [8.531, 4.134, 7.967], [7.06, 0.31, 10.736], [10.399, 9.663, 6.904], [6.222, 5.468, 5.628], [3.064, 0.186, 9.149], [0.94, 8.134, 13.004], [7.186, 9.444, 6.964], [0.259, 4.104, 22.769], [3.796, 10.422, 26.839], [4.579, 1.317, 20.992], [-0.258, 0.429, 21.545], [9.032, 2.776, 24.838], [7.292, 7.982, 26.794], [7.298, 10.425, 26.842], [5.544, 4.023, 26.422], [8.876, 3.116, 22.816], [7.295, 1.365, 25.317], [5.288, 0.838, 18.614], [9.096, 2.145, 21.077], [3.794, 2.729, 26.789], [2.063, 2.842, 22.696], [3.798, 6.609, 25.316], [9.045, 0.245, 25.028], [0.402, 9.846, 20.015], [3.793, 5.172, 26.847], [0.23, 1.61, 23.207], [2.038, 2.769, 24.836], [0.299, 5.169, 26.851], [9.04, 8.023, 24.836], [5.547, 0.246, 25.024], [0.51, 9.362, 22.72], [0.115, 0.987, 15.746], [7.666, 2.051, 15.678], [4.887, 2.672, 19.353], [7.676, 6.866, 23.041], [2.969, 2.846, 18.895], [5.548, 9.274, 26.414], [5.541, 2.773, 24.834], [8.267, 3.283, 19.507], [7.294, 5.174, 26.851], [0.327, 5.464, 21.292], [8.654, 4.797, 21.315], [0.289, 2.727, 26.792], [9.042, 4.024, 26.426], [3.774, 5.649, 21.424], [5.547, 5.494, 25.032], [-0.032, 4.003, 19.668], [7.295, 6.612, 25.322], [5.74, 9.234, 20.478], [5.755, 6.084, 21.18], [2.049, 9.271, 26.414], [0.299, 6.606, 25.319], [6.838, 1.263, 17.457], [8.691, 8.212, 17.947], [2.054, 8.018, 24.83], [7.288, 2.731, 26.794], [3.802, 7.98, 26.787], [9.047, 5.497, 25.039], [2.048, 8.042, 22.732], [3.795, 1.36, 25.314], [-0.14, 8.264, 19.133], [0.353, 6.779, 23.112], [7.325, 1.664, 23.192], [5.665, 7.442, 18.523], [0.304, 7.977, 26.786], [6.91, 9.886, 16.486], [2.047, 5.491, 25.029], [9.046, 9.276, 26.419], [2.082, 4.311, 21.015], [8.629, 9.798, 21.821], [0.297, 10.418, 26.845], [9.24, 8.186, 22.677], [5.567, 2.543, 22.697], [3.702, 1.657, 23.25], [2.043, 0.243, 25.025], [0.294, 1.359, 25.319], [2.045, 4.023, 26.422], [3.39, 9.439, 21.833], [5.548, 8.022, 24.83], [7.721, 4.775, 15.002], [9.741, 7.27, 20.78], [8.289, 1.44, 18.66], [9.269, 9.037, 15.283], [2.542, 6.826, 15.999], [5.836, 5.78, 18.434], [1.007, 6.741, 18.434], [1.416, 2.942, 19.636], [6.342, 3.137, 18.04], [2.022, 6.846, 21.074], [8.972, 3.862, 17.391], [1.471, 1.794, 21.01], [8.621, 3.554, 15.706], [8.051, 8.569, 16.313], [4.309, 10.086, 20.468], [6.432, 3.088, 20.687], [7.152, 5.555, 22.024], [3.602, 6.713, 23.116], [7.258, 7.267, 15.652], [7.437, 5.34, 18.991], [4.062, 3.973, 22.411], [1.567, 4.417, 16.874], [0.706, 9.416, 17.444], [4.483, 4.948, 19.32], [6.993, 4.159, 23.08], [1.252, 6.067, 16.758], [-0.173, 6.32, 15.873], [3.352, 9.659, 19.16], [0.67, 1.698, 18.373], [1.079, 0.586, 17.053], [5.635, 5.429, 16.818], [2.681, 0.726, 16.597], [10.037, 3.408, 14.83]]}, "run_times": ["melt and quench of 2 cells with the learned potential PET-MAD, 64 runs (177 atoms): 2,318 to 9,558 s each on 4 vCPUs (AMD EPYC, Intel Xeon).", "r²SCAN relaxation, 124 runs (177 atoms): 171 to 2,116 s each on 16 vCPUs (AMD EPYC, Intel Xeon).", "HSE06 single point, 3 runs (177 atoms): 938 to 993 s each on 16 vCPUs (AMD EPYC)."]}